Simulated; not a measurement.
{"formula": "Hf3Si2", "space_group": "P4/mbm", "property": "electron–phonon coupling and superconductivity", "method": {"name": "Harmonic phonons and their coupling to the electrons by linear response in r²SCAN, without spin–orbit coupling, and then the isotropic Eliashberg equations, with an assumed μ* of 0.13, the conventional value (arXiv:cond-mat/9604124), which we take at the phonons' root mean square energy", "program": "dft", "known_error": "In our tests on 39 superconductors it gave 0.3 to 5.5 times the measured transition temperature, and typically 1.3 times, on 20 its λ was typically 1.5 times the value inferred from experiment, and a few metals that hardly superconduct, or don't, got transitions of up to 12 K."}, "notes": ["The mesh of phonons stands for a supercell 12 Å wide. The electrons' smearing of 0.4 eV, with which the phonons were calculated, can hide a weak charge-density wave. For the sums over the Fermi surface, the phonons and their coupling were interpolated onto a much denser mesh.", "Our own script gets the gap at 0 K, which is Δ and not 2Δ, from the isotropic transition by Mitrović's fit, the coherence length from that gap, and the penetration depth from λ and the plasma energy, as means over directions for a crystal without defects."], "caution": "Some of these results are doubtful; see the notes after them.", "values": {"electron_phonon_coupling_lambda": 0.4, "lambda_by_the_element_that_moves": {"Hf": 0.3, "Si": 0.1}, "three_lowest_branches_share_of_lambda_percent": 20, "most_strongly_coupled_share_of_the_zone_that_gives_half_of_lambda_percent": 44, "superconducting_temperature_K": 0.34, "superconducting_temperature_at_other_mu_star_K": {"0.10": 0.78, "0.16": 0.11}, "superconducting_temperature_anisotropic_K": 0.45, "superconducting_temperature_by_mcmillans_formula_K": 0.39, "superconducting_temperature_by_allen_and_dynes_formula_K": 0.4, "superconducting_gap_meV": 0.051, "london_penetration_depth_nm": 66, "coherence_length_nm": 1100, "sommerfeld_coefficient_with_phonon_enhancement_mJ_per_K2_per_mol_of_formula_units": 11, "states_of_both_spins_at_fermi_level_per_eV_per_atom": 0.66, "plasma_energy_eV": 3.6, "root_mean_square_fermi_speed_1e6_m_per_s": 0.36, "coupling_weighted_logarithmic_mean_phonon_energy_meV": 18, "coupling_weighted_root_mean_square_phonon_energy_meV": 24, "lambda_times_mean_square_phonon_energy_meV2": 230, "phonon_energy_below_which_half_of_lambda_lies_meV": 16, "highest_phonon_energy_meV": 52}, "structure": {"cell": {"a": 7.001, "c": 3.658}, "sites": [["Hf", "2a", 0, 0, 0], ["Hf", "4h", 0.1732, 0.6732, 0.5], ["Si", "4g", 0.3764, 0.8764, 0]], "relaxed_in": "r²SCAN", "starting_structure": "a calculated one from the Materials Project"}, "ground_state": {"method": "r²SCAN", "program": "dft", "energy_above_hull_meV_per_atom": 0, "magnetic_order": "none"}, "notes_on_the_results": {"notes": ["The anisotropic transition temperature is from equations that let the gap vary over the Fermi surface, and follow the density of states away from the Fermi level. At a quarter of that temperature, the middle 90% of the states at the Fermi level have gaps of 0.036 to 0.088 meV, a spread of 83% of their mean. With a transition under 1 K, that spread is unsure, and isn't among the values.", "With an eighth of the points on the mesh for the Fermi surface, λ comes out 9% lower, and the transition 0.2 K lower. That is usually mostly the coarser mesh's own error, and no error bar. The full mesh's density of states is within 3% of the converged one. The phonons' own mesh wasn't refined. At q = (0.5, 0, 0) and q = (0.5, 0, 0.5) in the reciprocal axes of the cell that is given, where a distortion would double the primitive cell, the phonons are merely interpolated, so an instability there could be missed."]}, "run_times": {"this_property": ["r²SCAN single point, 2 runs (10 atoms): 14 s (450 k-points) and 17 s (72 k-points) on 4 vCPUs.", "r²SCAN relaxation (10 atoms, 216 k-points, 3 steps): 15 s on 4 vCPUs (Intel Xeon 6975P-C).", "r²SCAN DFPT electron–phonon coupling with its ground state, Boltzmann resistivity and Eliashberg equations (10 atoms, 216 k-points, 8-point q-mesh, 4,096-point fine k- and q-mesh): 38 min on 60 vCPUs (AMD EPYC).", "Together these used 38 vCPU-hours."]}}